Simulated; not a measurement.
{"formula": "Hf4AlGe", "space_group": "I422", "property": "optical response and colour of a metal", "method": {"name": "r²SCAN", "program": "dft", "known_error": "In our tests on 21 metals, its reflectance near 633 nm missed the measured one by 4 percentage points in the median, but by 19 to 28 in copper, TiN and AuAl₂, and in an earlier test by 38 in VN."}, "notes": ["The spectrum is that of independent particles, without local fields or spin–orbit coupling. The free electrons' damping isn't calculated, but taken as 0.1 eV. The transitions between bands are smeared by 0.1 eV, and their lifetimes, which would smooth peaks and dips, are left out.", "A reflectance is a flat surface's at normal incidence, and the colour is that of its mirror reflection in daylight. They and ε are means over polarisations. The film is free-standing and has that mean ε, and the sunlight is AM1.5G. The sphere is far smaller than the wavelength, and a value for a range is a mean over photon energy. The dip is the lowest clear local minimum from 390 to 750 nm, and its place is only rough.", "The lowest plasmon is taken as the first energy at which ε₁ rises through zero with an ε₂ under 2, or under 5 if that zero is sharp. The strongest peak of energy loss can lie far higher. Over 8 eV ε₁ often grazes zero, so the plasmon can be many eV wide, and another zero could have counted. Its energy hasn't been tested against measurement."], "caution": "The crystal's structure or ground state is in some doubt; see the notes after the results.", "structure": {"cell": {"a": 6.701, "c": 5.251}, "sites": [["Hf", "8j", 0.1532, 0.6532, 0.25], ["Al", "2a", 0, 0, 0], ["Ge", "2b", 0, 0, 0.5]], "relaxed_in": "r²SCAN", "starting_structure": "a guess, made by putting other elements into another crystal's structure, and relaxing or resizing it with learned potentials"}, "values": {"unscreened_plasma_energy_of_free_electrons_eV": 3.15, "least_unscreened_plasma_energy_over_polarisations_eV": 2.8, "polarisation_of_plasmon_and_onset": "along c", "lowest_plasmon_eV": 17.02, "interband_onset_eV": null, "reflectance_percent": {"450 nm": 45, "550 nm": 44, "633 nm": 46, "650 nm": 46}, "permittivity_at_633_nm": {"ε1": 4.5, "ε2": 15}, "dip_in_reflectance": {"wavelength_nm": 530, "reflectance_percent": 44}, "interband_ε2": {"0.5 eV": 69, "0.75 eV": 32, "1 eV": 26, "1.25 eV": 23, "1.5 eV": 18, "2 eV": 15, "3 eV": 16, "5 eV": 7.5}, "colour_CIELAB": {"L*": 73, "a*": 2, "b*": -1, "C*": 2}, "sunlight_absorbed_by_an_opaque_piece_percent": 47, "daylight_through_a_10_nm_film_percent": 29, "width_of_hyperbolic_range_eV": 0.0, "absorption_of_a_small_sphere_in_water_um2_per_um3": {"400 to 700 nm": 14, "700 to 1350 nm": 6.3}, "mean_interband_ε2_from_800_to_2500_nm": 29}, "ground_state": {"method": "r²SCAN", "program": "dft", "energy_above_hull_meV_per_atom": 0, "magnetic_order": "none"}, "notes_on_the_results": {"notes": ["The free electrons' plasma energy is 3.15 eV (2.8 across c and 3.8 along c). The plasmon is given for light polarised along c, where the crystal conducts best. That polarisation's ε₁ first rises through zero at 1.97 eV, but with an ε₂ of 12 that is too damped to count as a plasmon. The lowest zero that is sharp, or has little loss, is the plasmon at 17.02 eV.", "Up to 8 eV, the mean ε₂ of the transitions between bands has a local peak of 12 at 6.4 eV. For light polarised along c, the ε₂ of the transitions between bands is already over 1 at 0.3 eV, the lowest energy that is looked at, so no onset is given. A clear window, in which it stays under 1 just above the plasmon, is looked for only where the plasmon lies under 5 eV.", "The absorption of a small sphere of it in water has no strong, clear peak between 0.5 and 5 eV, but rises to 45 μm² per μm³ by 5 eV. The sphere's plasmon needs ε₁ near −3.5 and a small ε₂.", "From 0.73 eV to 1.96 eV, ε₁ is negative for one polarisation and positive for another, and that is the widest of several such stretches. But to count as hyperbolic it has to be larger in size than ε₂ in both, and no such range is 0.05 eV wide. Within that stretch it comes nearest at 1.48 eV, where ε is 7.0 + 20i across c and −9.6 + 14i along c.", "The remaining notes are on the crystal's structure and ground state.", "Learned potentials relaxed some other structures of this formula and put them higher, and DFT didn't calculate them, so one may still be lower."]}, "run_times": {"this_property": ["r²SCAN single point with independent-particle optics (6 atoms, 8×8×8 k-mesh, 116 bands, k·p interpolation between the k-points): 84 s on 4 vCPUs (AMD EPYC)."]}}